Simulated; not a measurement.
{"formula": "K2WF7", "space_group": "C2/c", "property": "effective masses", "method": {"name": "r²SCAN+U without spin–orbit coupling or phonons, as the bare bands' conductivity masses, averaged over each edge's carriers at 300 K", "program": "The DFT code and BoltzTraP2 26.3.1"}, "notes": ["A carrier's mass is the harmonic mean over directions.", "The distance to the next band is the least at one k-point, among the states within 0.1 eV of the edge.", "A density-of-states mass is that of one band with both spins which would hold as many carriers.", "Spin–orbit coupling on its heavy atoms can change the masses markedly.", "The moments are held in their order, which a real crystal may have lost at 300 K. Another order, even of nearly the same energy, can halve or double a heavy mass.", "Values are capped at 50 mₑ. A heavier mass is only rough, and the interpolation's noise can make it far too light.", "These masses can depend strongly on the U, and with the same U two codes differed by a quarter in one of our tests. Real carriers in such a crystal may hop as small polarons, which are left out.", "Coordinates of k are in the reciprocal axes of the conventional cell.", "The remaining notes are on the crystal's structure and ground state.", "The gap in r²SCAN+U may be too narrow, but a U on Mo or W can also open a gap in a crystal that is really a metal.", "The magnetic orders were compared without spin–orbit coupling, which is strong on W, and can change which is lowest.", "r²SCAN+U can choose the wrong magnetic order, or give one to a crystal that really has none.", "A U can give moments to a compound with one d electron that really has none, as it does the metal SrVO₃, and VO₂, whose ions really pair."], "caution": "Some of these results are doubtful; see the notes after them.", "values": {"electron_mass_mₑ": 19, "electron_masses_by_direction_mₑ": {"at 9° from c": 13, "at 9° from the normal to the bc plane": 17, "along b": 44}, "electron_density_of_states_mass_mₑ": 9.4, "effective_density_of_conduction_states_at_300_K_per_cm3": 7.2e+20, "conduction_bottom_at": "zone-boundary point k = (1, 0, 0)", "distance_to_the_next_conduction_band_of_its_spin_eV": 0.0, "distance_to_the_conduction_bottom_of_the_other_spin_eV": 0.63, "hole_mass_mₑ": 48, "hole_masses_by_direction_mₑ": {"at 14° from the normal to the bc plane": 28, "at 14° from c": "over 50", "along b": "over 50"}, "hole_density_of_states_mass_mₑ": 13, "effective_density_of_valence_states_at_300_K_per_cm3": 1.2e+21, "valence_top_at": "zone-boundary point k = (1, 0, 0)", "distance_to_the_next_valence_band_of_its_spin_eV": 0.0, "distance_to_the_valence_top_of_the_other_spin_eV": 2.99}, "structure": {"cell": {"a": 13.487, "b": 6.838, "c": 9.317, "beta": 129.99}, "sites": [["K", "8f", 0.1847, 0.0736, 0.2728], ["W", "4e", 0, 0.6113, 0.25], ["F", "4e", 0, 0.903, 0.25], ["F", "8f", 0.091, 0.355, 0.0155], ["F", "8f", 0.1159, 0.381, 0.3634], ["F", "8f", 0.1525, 0.318, 0.7828]], "relaxed_in": "r²SCAN+U (U = 3 eV on W)", "starting_structure": "a calculated one from the Alexandria database"}, "ground_state": {"method": "r²SCAN+U", "program": "dft", "energy_above_hull_meV_per_atom": 31, "magnetic_order": "ferromagnetic", "kind_of_order_is_decided_in_this_method": false}, "notes_on_the_results": {"notes": ["Holes, whose edge lies at the zone-boundary point k = (1, 0, 0): 28.5 mₑ at 14° from the normal to the bc plane, 59 at 14° from c and 100 along b, with a harmonic mean of 48.3. Their density-of-states mass, that of one band with both spins which would hold as many carriers as all their valleys do, is 13.0 mₑ. At the edge's own wavevector, the next band of its spin lies 0.08 eV lower. Among the states within 0.1 eV of the edge, that vertical distance falls to zero. The other spin's edge lies about 2.99 eV lower.", "The remaining notes are on the crystal's structure and ground state.", "The crystal lies 31 meV per atom above another structure of this formula, one built by analogy with a form of K₂NbF₇, in space group P2_1/c.", "The magnetic order is undecided, since the lowest states are too close to rank with confidence.", "The gap depends on the order: in r²SCAN+U and on the same k-points, another state, with opposed spins and no net moment, has a gap that is 0.11 eV wider."], "on_the_method": {"known_error": "We have no test on magnets or on bands as narrow as its electrons' and holes', whose masses depend strongly on the functional and the U, and whose real carriers often hop as small polarons."}}, "run_times": {"this_property": ["r²SCAN+U single point with band energies, 5 runs (20 atoms, 135 k-points, spin-polarised): from 10 s (bands at 1 k-point) to 1.9 min (bands at 320 k-points) on 16 vCPUs, summing to 4.0 min.", "BoltzTraP2, band interpolation and Boltzmann transport (20 atoms, 4 bands, 119 irreducible k-points): 3 s on 4 vCPUs (AMD EPYC).", "Together these used 64 vCPU-minutes."]}}